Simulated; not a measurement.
{"formula": "Au0.254Al0.746", "space_group": "Fm-3m", "property": "random alloy", "of": {"alloy": "Au1-xAlx", "x": 0.746}, "method": {"name": "r²SCAN on a special quasirandom cell of 63 atoms, at 0 K and without the entropy of mixing", "program": "The DFT code, and icet 4.0 for the arrangement", "known_error": "In our tests on six alloys of two metals, the mixing energy missed the measured or fitted one by 17 meV per atom on average, and by 48 in Cu–Au."}, "notes": ["Neither end member was found to have moments, and the cell was calculated without spin.", "The distances are means over each shared site's 12 nearest atoms.", "The formation energy is relative to fcc Al and fcc Au.", "Our list of phases has no other structure of this formula, so none was compared."], "structure": {"cell": {"a": 4.013}, "sites": [[{"Au": 0.254, "Al": 0.746}, "4a", 0, 0, 0]], "relaxed_in": "r²SCAN", "starting_structure": "one between the relaxed Au and Al, both begun in the structure of Au, which is a measured one from the Crystallography Open Database"}, "values": {"mixing_energy_meV_per_atom": -134.9, "interaction_parameter_eV_per_shared_site": -0.712, "formation_energy_eV_per_atom": -0.135, "density_g_per_cm3": 7.21, "volume_Å3_per_atom": 16.15, "volume_above_vegards_law_percent": -1.0, "mean_nearest_neighbour_distances_Å": {"Au–Au": 3.01, "Au–Al": 2.81, "Al–Al": 2.85}}, "ground_state": {"method": "r²SCAN", "program": "dft", "energy_above_hull_meV_per_atom": 234}, "notes_on_the_results": {"notes": ["Among measured and predicted phases the hull is of AuAl2 (Fm-3m) and Al in its lowest form, and lies 369 meV per atom below the end members in this structure, from which the mixing energy is taken.", "The mixing energy takes the end members on the cell's own k-points, and would be −136.9 meV per atom with them on their usual meshes. In our tests on small cells of metals, the k-points left errors of up to 4 meV per atom in the mixing energy.", "The structure is the supercell's average, in Au's symmetry, and the atoms lie up to 0.33 Å from its sites. A learned potential took the relaxation's first steps, and DFT finished it."]}, "run_times": {"this_property": ["r²SCAN single point, 7 runs (1 atom): from 1 s (14×14×14 k-mesh, light settings) to 35 s (6,300 k-points) on 4 vCPUs, summing to 59 s.", "r²SCAN single point (63 atoms, 100 k-points): 3.0 min on 16 vCPUs (Intel Xeon).", "r²SCAN relaxation, 6 runs (1 atom): from 2 s (18×18×18 k-mesh, 2 steps) to 10 s (23×23×23 k-mesh, 4 steps) on 4 vCPUs, summing to 27 s.", "r²SCAN relaxation (63 atoms, 48 k-points, 4 steps): 6.4 min on 16 vCPUs (AMD EPYC).", "r²SCAN single point with band energies, 2 runs (1 atom, 14×14×14 k-mesh): 1 s (bands at 376 k-points) and 2 s (bands at 332 k-points) on 4 vCPUs.", "r²SCAN single point with density of states (1 atom, 20×20×20 k-mesh): 2 s on 4 vCPUs (Intel Xeon).", "r²SCAN+SOC single point with density of states (1 atom, 20×20×20 k-mesh): 10 s on 4 vCPUs (Intel Xeon).", "The learned potential PET-MAD, first guess at the structure, which DFT may not use (1 atom): 11 s on 4 vCPUs (AMD EPYC).", "The learned potential PET-MAD, relaxations of the shaken end members, with the choice of their supercell (63 atoms): 56 s on 4 vCPUs (AMD EPYC).", "icet and the learned potential PET-MAD, search for a special quasirandom structure, and its relaxation to start DFT from (63 atoms): 60 s on 4 vCPUs (AMD EPYC).", "r²SCAN relaxation, unconverged (63 atoms, 48 k-points, 6 steps): 12 min on 16 vCPUs (AMD EPYC).", "Together these used 5.9 vCPU-hours.", "Of these, the runs added for a random alloy's supercell used 5.9 vCPU-hours.", "Its runs, timed or not, include those on its pure end members."]}}